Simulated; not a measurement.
{"formula": "C16H10CdN6S2", "space_group": "P-1", "property": "electric field gradients and quadrupole couplings", "method": {"name": "r²SCAN+rVV10", "program": "dft", "known_error": "In our tests on 74 crystals, 83 quadrupole couplings of various elements lay typically 10% from the measured ones, and within 25% four times in five, though small ones can be far off."}, "notes": ["The gradients are for atoms at rest. Vzz is the tensor's principal value of largest size. A coupling is the size of eQVzz/h, for the isotope's tabulated quadrupole moment Q (Stone, IAEA, INDC(NDS)-0833, 2021). A site's number counts its element's sites in the structure's order.", "Our tests had no ²H, and no ¹⁴N in a molecule. Where water or a CH₃, NH₃ or NH₄ group turns, a measured coupling is an average, and can be far smaller.", "The remaining notes are on the crystal's structure and ground state.", "The gap in r²SCAN+rVV10 is typically 20 to 30% too narrow, by our tests."], "values": {"sites": {"Cd": {"Vzz_1e21_V_per_m2": 8.62, "asymmetry": 0.17}, "C1": {"Vzz_1e21_V_per_m2": 3.77, "asymmetry": 0.05}, "C2": {"Vzz_1e21_V_per_m2": 3.45, "asymmetry": 0.24}, "C3": {"Vzz_1e21_V_per_m2": 3.08, "asymmetry": 0.68}, "C4": {"Vzz_1e21_V_per_m2": 3.42, "asymmetry": 0.6}, "C5": {"Vzz_1e21_V_per_m2": 2.55, "asymmetry": 0.55}, "C6": {"Vzz_1e21_V_per_m2": 3.18, "asymmetry": 0.14}, "C7": {"Vzz_1e21_V_per_m2": -3.22, "asymmetry": 0.03}, "C8": {"Vzz_1e21_V_per_m2": 3.18, "asymmetry": 0.13}, "N1": {"Vzz_1e21_V_per_m2": -8.65, "asymmetry": 0.09, "Vzz_axis": "at 50° to its shortest bond (to C)", "isotope": "14N", "quadrupole_coupling_size_MHz": 4.27, "highest_NQR_line_MHz": 3.3}, "N2": {"Vzz_1e21_V_per_m2": -11.2, "asymmetry": 0.04, "Vzz_axis": "at 47° to its shortest bond (to C)", "isotope": "14N", "quadrupole_coupling_size_MHz": 5.51, "highest_NQR_line_MHz": 4.2}, "N3": {"Vzz_1e21_V_per_m2": -3.6, "asymmetry": 0.11, "Vzz_axis": "towards a neighbouring C", "isotope": "14N", "quadrupole_coupling_size_MHz": 1.78, "highest_NQR_line_MHz": 1.39}, "H1": {"Vzz_1e21_V_per_m2": 2.74, "asymmetry": 0.05, "isotope": "2H", "quadrupole_coupling_size_MHz": 0.189, "highest_NQR_line_MHz": 0.144}, "H2": {"Vzz_1e21_V_per_m2": 2.83, "asymmetry": 0.08, "isotope": "2H", "quadrupole_coupling_size_MHz": 0.195, "highest_NQR_line_MHz": 0.15}, "H3": {"Vzz_1e21_V_per_m2": 2.8, "asymmetry": 0.08, "isotope": "2H", "quadrupole_coupling_size_MHz": 0.194, "highest_NQR_line_MHz": 0.149}, "H4": {"Vzz_1e21_V_per_m2": 2.61, "asymmetry": 0.08, "isotope": "2H", "quadrupole_coupling_size_MHz": 0.18, "highest_NQR_line_MHz": 0.139}, "H5": {"Vzz_1e21_V_per_m2": 2.83, "asymmetry": 0.08, "isotope": "2H", "quadrupole_coupling_size_MHz": 0.195, "highest_NQR_line_MHz": 0.15}, "S": {"Vzz_1e21_V_per_m2": 21.3, "asymmetry": 0.21, "isotope": "33S", "quadrupole_coupling_size_MHz": 35.7, "highest_NQR_line_MHz": 18.0}}}, "structure": {"cell": {"a": 5.862, "b": 7.408, "c": 9.184, "alpha": 89.78, "beta": 74.81, "gamma": 87.78}, "sites": [["Cd", "1a", 0, 0, 0], ["C", "2i", 0.0772, 0.2332, 0.4661], ["C", "2i", 0.1335, 0.7229, 0.4276], ["C", "2i", 0.1524, 0.7933, 0.2829], ["C", "2i", 0.2472, 0.1276, 0.5106], ["C", "2i", 0.3229, 0.6111, 0.4637], ["C", "2i", 0.3277, 0.5859, 0.6142], ["C", "2i", 0.4643, 0.2173, 0.0698], ["C", "2i", 0.4988, 0.5236, 0.3501], ["N", "2i", 0.0191, 0.1079, 0.7525], ["N", "2i", 0.2213, 0.0675, 0.6504], ["N", "2i", 0.3578, 0.8489, 0.9162], ["H", "2i", 0.1123, 0.2793, 0.3506], ["H", "2i", 0.1994, 0.656, 0.7048], ["H", "2i", 0.3112, 0.7723, 0.192], ["H", "2i", 0.4137, 0.0892, 0.4302], ["H", "2i", 0.4986, 0.5368, 0.2327], ["S", "2i", 0.2192, 0.3138, 0.049]], "relaxed_in": "r²SCAN+rVV10", "starting_structure": "a measured one from the Crystallography Open Database"}, "ground_state": {"method": "r²SCAN+rVV10", "program": "dft", "energy_above_hull_meV_per_atom": 286, "magnetic_order": "none"}, "notes_on_the_results": {"notes": ["By Löwdin's projections, N1's p orbital along the axis of Vzz holds 1.57 electrons, and the two across it 1.12 each on average; N2's p orbital along the axis of Vzz holds 1.58 electrons, and the two across it 1.07 each on average; N3's p orbital along the axis of Vzz holds 1.46 electrons, and the two across it 1.25 each on average. These counts move charge from anions to cations, so they compare only between sites with like neighbours, and to about 0.03 electron. In our tests such counts followed large changes of a gradient, but not always those of about 10%."]}, "run_times": {"this_property": ["r²SCAN+rVV10 single point with electric field gradients (35 atoms, 112 k-points): 18 s on 16 vCPUs (AMD EPYC).", "r²SCAN+rVV10 single point (35 atoms, 112 k-points): 24 s on 16 vCPUs (AMD EPYC).", "Together these used 11 vCPU-minutes."]}}